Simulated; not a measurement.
{"formula": "Ca2Ga2Ge", "space_group": "C2/m", "property": "optical response and colour of a metal", "method": {"name": "r²SCAN", "program": "dft", "known_error": "In our tests on 21 metals, its reflectance near 633 nm missed the measured one by 4 percentage points in the median, but by 19 to 28 in copper, TiN and AuAl₂, and in an earlier test by 38 in VN."}, "notes": ["The spectrum is that of independent particles, without local fields or spin–orbit coupling. The free electrons' damping isn't calculated, but taken as 0.1 eV. The transitions between bands are smeared by 0.1 eV, and their lifetimes, which would smooth peaks and dips, are left out.", "A reflectance is a flat surface's at normal incidence, and the colour is that of its mirror reflection in daylight. They and ε are means over polarisations. The film is free-standing and has that mean ε, and the sunlight is AM1.5G. The sphere is far smaller than the wavelength, and a value for a range is a mean over photon energy. The dip is the lowest clear local minimum from 390 to 750 nm, and its place is only rough.", "The lowest plasmon is taken as the first energy at which ε₁ rises through zero with an ε₂ under 2, or under 5 if that zero is sharp. The strongest peak of energy loss can lie far higher. Over 8 eV ε₁ often grazes zero, so the plasmon can be many eV wide, and another zero could have counted. Its energy hasn't been tested against measurement."], "values": {"unscreened_plasma_energy_of_free_electrons_eV": 2.11, "least_unscreened_plasma_energy_over_polarisations_eV": 1.57, "polarisation_of_plasmon_and_onset": "in the direction in which the crystal conducts best", "lowest_plasmon_eV": 13.15, "interband_onset_eV": null, "reflectance_percent": {"450 nm": 55, "550 nm": 56, "633 nm": 52, "650 nm": 52}, "permittivity_at_633_nm": {"ε1": 6.9, "ε2": 23}, "dip_in_reflectance": {"wavelength_nm": 700, "reflectance_percent": 51}, "interband_ε2": {"0.5 eV": 32, "0.75 eV": 25, "1 eV": 27, "1.25 eV": 27, "1.5 eV": 25, "2 eV": 23, "3 eV": 16, "5 eV": 5.5}, "colour_CIELAB": {"L*": 79, "a*": -2, "b*": 0, "C*": 2}, "sunlight_absorbed_by_an_opaque_piece_percent": 45, "daylight_through_a_10_nm_film_percent": 19, "width_of_hyperbolic_range_eV": 0.0, "absorption_of_a_small_sphere_in_water_um2_per_um3": {"400 to 700 nm": 13, "700 to 1350 nm": 4.6}, "mean_interband_ε2_from_800_to_2500_nm": 27}, "structure": {"cell": {"a": 10.598, "b": 4.58, "c": 10.625, "beta": 117.14}, "sites": [["Ca", "4i", -0.0004, 0, 0.1758], ["Ca", "4i", 0.1834, 0, 0.6071], ["Ga", "4i", 0.3546, 0, 0.9496], ["Ga", "4i", 0.4764, 0, 0.6096], ["Ge", "4i", 0.2849, 0, 0.1591]], "relaxed_in": "r²SCAN", "starting_structure": "a calculated one from the Alexandria database"}, "ground_state": {"method": "r²SCAN", "program": "dft", "energy_above_hull_meV_per_atom": 131, "magnetic_order": "none"}, "notes_on_the_results": {"notes": ["The free electrons' plasma energy is 2.11 eV (2.7 along b, 2.0 at 11° from c and 1.6 at 16° from a). The plasmon is given for light polarised in the direction in which the crystal conducts best. That polarisation's ε₁ first rises through zero at 0.83 eV, but with an ε₂ of 32 that is too damped to count as a plasmon. The lowest zero that is sharp, or has little loss, is the plasmon at 13.15 eV.", "For light polarised in the direction in which the crystal conducts best, the ε₂ of the transitions between bands is already over 1 at 0.3 eV, the lowest energy that is looked at, so no onset is given. A clear window, in which it stays under 1 just above the plasmon, is looked for only where the plasmon lies under 5 eV.", "At 633 nm, depending on the polarisation, the reflectance runs from 50 to 53%, a contrast of 3 points.", "The absorption of a small sphere of it in water has no strong, clear peak between 0.5 and 5 eV, but rises to 97 μm² per μm³ by 5 eV. The sphere's plasmon needs ε₁ near −3.5 and a small ε₂.", "From 0.3 eV, the lowest energy that is looked at, to 0.83 eV, ε₁ is negative for one polarisation and positive for another, and that is the widest of several such stretches. But to count as hyperbolic it has to be larger in size than ε₂ in both, and no such range is 0.05 eV wide. Within that stretch it comes nearest at 0.44 eV, where ε is −44 + 66i along b and 22 + 33i at 55° from a."]}, "run_times": {"this_property": ["r²SCAN single point with independent-particle optics (10 atoms, 288 k-points, 144-point k-mesh for the optics, 146 bands, k·p interpolation between the k-points): 68 s on 16 vCPUs (Intel Xeon)."]}}